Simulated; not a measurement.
{"step": "MoO2(acac)2* → MoO2(acac)* + acac*", "covered_by": "acac*, 3 in the cell, or 1.7 a nm²", "abbreviations": {"acac": "acetylacetonate, C5H7O2"}, "face": "Mo(110)", "about": "Part of a network of reactions for the thermal atomic layer deposition of Mo on itself. The slab was cut from the crystal at rev-vdW-DF2's lattice (a = 3.149 Å), and is 6.7 Å thick, with its lowest 50% of atoms held. In rev-vdW-DF2's tests of this slab with Cl, CO and an adatom, a finer k-mesh than the energies' moved an energy of adsorption by up to 0.03 eV (1.5%), a wider cell (where the site was the same) by 0.02 eV (0.8%), and more held layers by 0.02 eV (0.9%), where the percentages are of those energies' mean size. ", "method": "Plane-wave PAW DFT in our DFT code. rev-vdW-DF2 made the structures and vibrations, from starts that learned potentials proposed, and r²SCAN+rVV10, optB88-vdW and RPBE are single points on those structures. optB88-vdW is close kin to rev-vdW-DF2, so their agreement shows little. RPBE has no dispersion, so it binds large fragments too weakly, to the slab and to each other. A star marks what is adsorbed. Energies are electronic, with no zero-point energy unless they say so. PET-MAD ran with D3 dispersion. The slab is Mo100, with its lowest 50 atoms held, in a cell of 1.75 nm² by 27.5 Å, with a dipole correction. Its k-mesh is 2×2 shifted for structures and 3×3 for energies, which are extrapolated from a Gaussian smearing of 0.2 eV. Each energy had a search for lower electronic states. rev-vdW-DF2's also tested for a magnet, and the other methods have spin only where it found one. In a bond or a structure the slab's atoms are marked (s) and the layer's (l), and z is from the slab's highest atom under the layer alone. Atoms count as bonded within 1.22 times the sum of their covalent radii plus 0.1 Å, and hollows of different stacking aren't told apart. Wavenumbers are with the slab held still, so by the reduced mass the stretch of a bond to one of its atoms is too low, by up to about half where that atom is much the lighter. The layer is held still too, so the stretch of a heavy atom's bond to one of its light atoms can be several times too low. The layer's copies are spectators, and whatever the equation names is added to them. Every structure has that same count, which stay whole on the slab but are arranged anew, and its energy is taken against the layer alone, as its own search arranged it, which needn't be the lowest way. What is added can squeeze the spectators into the rest of a small cell, which can cost more than on a wide face at this coverage. Only a metal atom that is added, bare or in a complex, may bond to spectators, and not if one of its ligands is their like. Any other bond to one counts as another species, and so as another step. Whether such a layer would form, or last at a process's temperature, isn't tested here. Each reactant and product is at its lowest found, in a cell of its own with the whole layer. But MoO2(acac)2* was sought by landing the free molecule, so a lower form may lie behind a barrier. A path may pass through such a form, and the values still count from the given one.", "the_layer_alone_in_rev-vdW-DF2": {"copies_by_their_bonds": {"C to 1 Mo (×2); C to 2 Mo; O to 2 Mo (×2)": 2, "C to 1 Mo (×3); O to 2 Mo; O to 3 Mo": 1}}, "search": "The learned potential PET-MAD began 32 scans, tried tops in 112 further arrangements of the spectators, and refined the lowest. DFT tried 2 of its lowest paths, and a lower one may exist. Moves between sites, of the spectators too, are taken to be faster than the step.", "known_errors": ["Against 15 barriers of small molecules on Ru, Rh, Ir and NiAl, derived from measurements (three are those of functionals that match molecular beams, one of them RPBE), the mean absolute error was 0.41 eV (46% of the mean size) in rev-vdW-DF2, 0.50 (55%) in r²SCAN+rVV10, 0.35 (39%) in optB88-vdW and 0.16 (18%) in RPBE. On average rev-vdW-DF2 put the 7 from the gas 0.56 eV (77%) too low, the 5 splittings on the surface 0.29 eV (31%) too low and the 3 recombinations 0.28 eV (22%) too high. In rev-vdW-DF2, 29 differences between them of over 0.2 eV (0.87 on average) were 58% off, and 86% had the right sign. So rev-vdW-DF2 missed our pass mark (0.2 eV and 25%, with differences under 50% off and 85% right in sign). RPBE met it. Trends between faces are barely tested. No measured case had a halogen, a precursor or a large ligand, or was on Mo or a silicide.", "In all 26 whole reactions that were checked against tabulated enthalpies (of metal halides, carbonyls and RuO₄), all four methods put the way from the gaseous precursor to the film too far uphill, by a mean 1.6 to 1.9 eV a molecule (47% to 57% of the mean size). Their spread doesn't show this error, and how it's shared among the steps is unknown.", "That check is of clean faces. Among spectators only two values were checked, water's binding among O on Ru and CO's barrier to burning among O on Rh (with 0.44 of a layer, against the measured 0.5), and the mean absolute error was 0.18 eV (20% of the mean size) in rev-vdW-DF2, 0.33 (37%) in r²SCAN+rVV10, 0.18 (21%) in optB88-vdW and 0.27 (30%) in RPBE. These are too few for a pass.", "A lower arrangement may exist. A fragment that is no step's reactant has seldom had such a start.", "Of 161 random states and tops on covered faces, a search twice as long from another seed found one lower by over 0.1 eV for 29 (18%), by 1.12 eV at most, and only a higher one for 25. It found one for 1 of the 2 that had none.", "In 14 random cases with no spin in the narrower cells, VASP's r²SCAN+rVV10 gave the saddles' heights over their two ends within 0.008 eV of this program's on average (1.0% of their mean size), and 0.04 eV at worst."], "outcome": "The top is a saddle that was converged on DFT's forces, with a negative curvature along its mode. DFT relaxations from its two sides gave the structures before and after it. Those could stop at 0.05 eV/Å, so either may be a shelf and no true minimum.", "top_above_the_reactants_eV": {"covered": {"rev-vdW-DF2": 1.08, "r²SCAN+rVV10": 1.26, "optB88-vdW": 1.18, "RPBE": 0.91, "range": "0.35 eV, 32% of their mean size (0.18 eV without RPBE)"}}, "top_above_the_free_molecule_eV": {"covered": {"rev-vdW-DF2": -4.36, "r²SCAN+rVV10": -4.91, "optB88-vdW": -4.38, "RPBE": -0.3, "range": "4.61 eV, 132% of their mean size (0.55 eV without RPBE)", "signs": "agree"}, "clean": {"rev-vdW-DF2": -5.96, "r²SCAN+rVV10": -6.57, "optB88-vdW": -5.92, "RPBE": -2.52}}, "rise_of_the_top_from_the_clean_face_eV": {"rev-vdW-DF2": 1.6, "r²SCAN+rVV10": 1.66, "optB88-vdW": 1.54, "RPBE": 2.22, "range": "0.68 eV, 39% of their mean size (0.12 eV without RPBE)", "signs": "agree"}, "entrance": "PET-MAD pressed the molecule through the layer onto the slab and lifted it off in several ways, and DFT relaxed only the highest point of the lowest one or two, with the height of its centre held and springs that keep its bonds from stretching far, which can raise it. A point whose layer then moved by over 0.8 Å is passed over, so the easiest way in may be lower. It lay 3.2 Å from the slab, and at -0.63 eV against the free molecule in rev-vdW-DF2. So no clear barrier over the gas was seen, but the potential may hide one further in. The layer moved by up to 0.6 Å in that relaxation, so a point further in may lie higher.", "rates": {"about": "By transition-state theory, at kT/h over the highest in free energy of the top and the two sides, with no tunnelling, diffusion or count of equivalent paths. Where two fragments meet, a constant is per site, and is to be multiplied by both coverages. The adsorbate's atoms vibrate harmonically on a rigid slab, with imaginary modes and those under 50 cm⁻¹ raised to that, which understates the entropy of what is loosely bound. They leave out the layer's own vibrations and the entropy of its arrangements. The products apart have no energy here, so no rise to them is counted.", "°C": [200, 300, 400], "forward": {"rev-vdW-DF2_zero_point_change_to_the_top_eV": -0.07, "rev-vdW-DF2_prefactor_over_the_top_at_300_°C_per_s": "5.4e+12", "log10_rate_constant_per_s": {"rev-vdW-DF2": [1.9, 3.8, 5.2], "r²SCAN+rVV10": [0.0, 2.3, 3.9], "optB88-vdW": [0.8, 2.9, 4.4], "RPBE": [3.7, 5.4, 6.5], "range": [3.7, 3.1, 2.6], "range_without_RPBE": [1.9, 1.5, 1.3]}}, "from_the_gas": {"about": "Of an ideal gas that is trapped at every collision, and then either leaves or takes this step, on 15 sites a nm². It assumes a free way to where the path begins, which may be a ready hole in the layer, so the real chance may be orders of magnitude lower.", "collisions_per_site_and_s_at_10_Pa": [4500.0, 4100.0, 3700.0], "log10_chance_per_collision_if_the_way_in_is_free": {"rev-vdW-DF2": [0.0, 0.0, 0.0], "r²SCAN+rVV10": [0.0, 0.0, 0.0], "optB88-vdW": [0.0, 0.0, 0.0], "RPBE": [-6.2, -6.8, -7.1], "range": [6.2, 6.8, 7.1], "range_without_RPBE": [0.0, 0.0, 0.0]}}}, "in_rev-vdW-DF2": {"apart": {"MoO2(acac)2*": "Mo to 4 Mo; C to 1 Mo; C to 2 Mo; O to 1 Mo; O to 3 Mo (×2)"}, "along_the_path": {"before": {"eV_against_the_top_on_the_structures_mesh": -0.43, "parting_Mo1–O29_Å": 2.16, "bonded": "Mo to 4 Mo; C to 1 Mo (×2); O to 3 Mo (×3); C to 2 Mo; O to 2 Mo"}, "top": {"eV_against_the_top_on_the_structures_mesh": 0.0, "parting_Mo1–O29_Å": 2.45, "bonded": "Mo to 3 Mo; C to 1 Mo (×2); O to 3 Mo (×3); C to 2 Mo; O to 2 Mo"}, "after": {"eV_against_the_top_on_the_structures_mesh": -0.66, "parting_Mo1–O29_Å": 3.81, "bonded": "Mo to 4 Mo; C to 1 Mo (×2); O to 3 Mo (×2); C to 2 Mo; O to 2 Mo (×2)"}}, "at_the_top": {"bonds_to_the_slab_Å": {"Mo1–Mo(s)": [2.47, 2.91, 3.29], "C20–Mo(s)": [2.18], "O21–Mo(s)": [2.1, 2.28, 2.29], "C22–Mo(s)": [2.53, 2.61], "C24–Mo(s)": [2.31], "O29–Mo(s)": [2.14, 2.21], "O30–Mo(s)": [2.06, 2.15, 2.17], "O31–Mo(s)": [2.13, 2.15, 2.45]}, "own_bonds_Å": {"C2–C6": 1.5, "Mo1–O7": 2.01, "C6–O7": 1.3, "C6–C8": 1.4, "C8–C10": 1.4, "C10–C11": 1.5, "Mo1–O15": 2.03, "C10–O15": 1.3, "C16–C20": 1.5, "C20–O21": 1.4, "C20–C22": 1.45, "C22–C24": 1.45, "C24–C25": 1.51, "Mo1–O29": 2.45, "C24–O29": 1.43, "Mo1–O30": 2.19, "Mo1–O31": 2.0}, "bader_charge_e": -3.04, "bader_charges_e": {"Mo1": 1.55, "C2": 0.02, "C6": 0.68, "O7": -1.12, "C8": -0.05, "C10": 0.69, "C11": 0.03, "O15": -1.12, "C16": 0.04, "C20": 0.31, "O21": -1.09, "C22": -0.19, "C24": 0.27, "C25": 0.03, "O29": -1.11, "O30": -1.11, "O31": -1.1}, "work_function_eV": {"the_layer_alone": 3.88, "with_it": 3.28}, "wavenumbers_cm-1": "32i 47 67 81 93 111 114 138 145 153 160 169 174 198 203 225 228 234 246 251 258 264 279 282 296 313 347 358 361 392 401 409 427 448 453 492 498 505 543 585 618 625 649 751 780 799 876 911 919 924 987 993 993 999 1006 1008 1013 1054 1150 1166 1196 1225 1263 1335 1337 1346 1347 1348 1397 1400 1411 1415 1419 1421 1425 1431 1441 1465 1510 2882 2916 2934 2943 2952 2982 2997 3000 3003 3022 3041 3042 3050 3096", "to_the_nearest_spectators_Å": ["H18–H(l) 1.96", "O7–H(l) 2.11", "H23–O(l) 2.49"], "structure_Å": "Mo1 0.00 0.00 2.08; C2 2.43 -1.58 5.31; H3 1.77 -2.32 5.80; H4 3.03 -1.10 6.09; H5 3.08 -2.12 4.61; C6 1.59 -0.57 4.57; O7 1.35 -0.82 3.32; C8 1.06 0.54 5.25; H9 1.38 0.69 6.29; C10 0.11 1.42 4.74; C11 -0.39 2.57 5.57; H12 0.05 3.52 5.20; H13 -1.48 2.66 5.48; H14 -0.12 2.46 6.63; O15 -0.42 1.33 3.55; C16 5.12 -0.65 3.16; H17 6.16 -0.28 3.18; H18 5.12 -1.74 3.00; H19 4.66 -0.44 4.14; C20 4.37 0.02 2.05; O21 3.37 -0.73 1.41; C22 4.21 1.45 2.03; H23 5.04 1.96 2.54; C24 3.01 2.26 1.94; C25 2.83 3.35 2.97; H26 2.60 2.91 3.96; H27 3.75 3.95 3.06; H28 2.00 4.02 2.68; O29 1.79 1.60 1.62; O30 -1.78 0.93 1.19; O31 -0.97 -1.62 1.39; Mo(s) 0.33 -2.46 -0.07; Mo(s) -0.63 0.11 -0.31; Mo(s) 2.04 0.11 0.01; Mo(s) 4.91 0.06 -0.07; Mo(s) 3.03 -2.51 0.02; Mo(s) 3.91 2.69 -0.15; Mo(s) 1.17 2.69 -0.12; Mo(s) -3.35 0.19 -0.11; Mo(s) -1.52 2.67 -0.04; Mo(s) -2.35 -2.43 -0.03; H(l) 6.51 -2.94 2.30; H(l) 1.09 -2.86 2.85; O(l) 6.13 4.01 1.62"}}, "doubts": ["Some of these results are doubtful; see the notes after them."], "notes_on_the_results": {"doubts": ["In rev-vdW-DF2 1 of 4 starts of MoO2(acac)2* on the clean face didn't stay as they were. The lowest of those became MoO(acac)2* + O*, 0.04 eV below the given state, which may be short-lived."]}, "run_times": ["a search for a fragment's layers with the learned potential PET-MAD (212 atoms): 4,289 s on 16 vCPUs (AMD EPYC).", "anneals by molecular dynamics, and relaxations with a learned potential, and not DFT (142 atoms): 137 s on one shared H100.", "relaxations with a learned potential, and not DFT (142 atoms): 2 s on one shared H100.", "rev-vdW-DF2 relaxation of a slab in our DFT code, 5 runs (142 atoms): 402 to 521 s each on 16 vCPUs (AMD EPYC).", "a run of our DFT code that needed more memory, 2 runs (142 to 173 atoms): 266 to 390 s each on 16 vCPUs (AMD EPYC).", "rev-vdW-DF2 single point on a slab in our DFT code, with a search for lower electronic states, 2 runs (142 to 173 atoms): 374 to 1,435 s each on 32 vCPUs (AMD EPYC, Intel Xeon).", "a search for a fragment's poses with the learned potential PET-MAD (131 atoms): 2,301 s on 16 vCPUs (AMD EPYC).", "a search for a step's saddles with the learned potential PET-MAD, 2 runs (131 to 173 atoms): 2,277 to 4,228 s each on 16 vCPUs (AMD EPYC).", "a search for a fragment's poses among spectators with the learned potential PET-MAD (173 atoms): 2,228 s on 16 vCPUs (Intel Xeon).", "rev-vdW-DF2 search for a saddle and its ends in our DFT code, with the learned potential PET-MAD choosing the steps (173 atoms): 8,814 s on 16 vCPUs (AMD EPYC).", "r²SCAN+rVV10 single point on a slab in our DFT code, with a search for lower electronic states, 2 runs (142 to 173 atoms): 452 to 791 s each on 16 vCPUs (AMD EPYC, Intel Xeon).", "optB88-vdW single point on a slab in our DFT code, with a search for lower electronic states, 2 runs (142 to 173 atoms): 146 to 310 s each on 16 vCPUs (AMD EPYC, Intel Xeon).", "RPBE single point on a slab in our DFT code, with a search for lower electronic states, 2 runs (142 to 173 atoms): 138 to 196 s each on 16 vCPUs (AMD EPYC, Intel Xeon).", "rev-vdW-DF2 single point on a slab in our DFT code, with a search for lower electronic states (142 atoms): 85 s on 16 vCPUs (AMD EPYC).", "rev-vdW-DF2 force constants of an adsorbate by finite differences in our DFT code, 6 runs (173 atoms): 1,701 to 5,409 s each on 16 vCPUs (AMD EPYC, Intel Xeon)."]}